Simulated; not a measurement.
{"material": "Fm-3m VN(100) on Fd-3m LaNi₂(110)", "family": "joints between two conductors", "design": {"substrate": "LaNi2", "film": "VN", "fit": 1}, "method": "One abrupt interface between two stoichiometric slabs in vacuum, at 0 K, with the film strained to the substrate. Each crystal was relaxed beforehand in r²SCAN+rVV10 in VASP. The learned potential PET-MAD ranked its faces and endings, and with D3 chose the arrangement, and but for a ferromagnet set the film's thinning and inner displacements and each slab's far face, which DFT holds as they are. r²SCAN+rVV10 in our DFT code (PAW, 480 eV, dipole correction) relaxed up to 6 Å on each side of the interface, and the same atoms of each slab alone, for up to three pairs of endings. The values are those of the pair with the highest work of separation less what its two cuts cost in the potential.", "check_against_measurements": {"summary": "The works were compared with published values for 30 pairs. The 6 pairs of solid elements, whose values rest on estimated surface energies, were 0.27 J/m² off (root mean square), but the 24 of a metal on a carbide, nitride or boride, mostly measured as liquid drops and then raised by 28% (the median by which the solid metals' calculated surface energies exceed their liquids' measured surface tensions), were 1.3 J/m² too high on average, and their differences hardly beat predicting none (1.15 against 1.26 J/m²). The work functions of 41 faces, nearly all of elements, were 0.31 eV off, and 0.11 eV too low on average. Works between other compounds, and the distance, are unchecked. About a fifth of the library was added after this comparison: most of its magnets, ordered alloys and semimetals, every crystal of over 24 atoms, and those with Pr, Nd or a noble gas.", "properties": {"work of separation": {"bar": "missed, with an error in a change of 1.18 J/m², against a bar of 0.45 and 1.44 for predicting no change", "least_change_taken_as_resolved": "1.45 J/m²"}, "contact potential": {"bar": "missed, with an error in a change of 0.41 eV, against a bar of 0.30 and 0.82 for predicting no change", "least_change_taken_as_resolved": "0.45 eV"}}}, "known_limit": "Where a line on other endings gives only their values, their warnings weren't printed. Such an ending may have a field, charge in its bands, next to no gap or rearranged atoms, as about half of those in a test of junctions did.", "warnings": ["Nothing tests whether the two crystals would react, or whether this interface could be grown. Other faces, endings or oxygen contents can give very different values."], "substrate": {"formula": "LaNi2", "space_group": "Fd-3m", "lattice_lengths_A": [7.277, 7.277, 7.277], "face": "(110)", "cells_in_the_ending": 1, "outer_planes_before_relaxing": "Ni₂, La₂Ni₂ at 1.3 Å, Ni₂ at 2.6 Å", "bare_work_function_eV": 2.77}, "film": {"formula": "VN", "space_group": "Fm-3m", "lattice_lengths_A": [4.099, 4.099, 4.099], "face": "(100)", "cells_in_the_ending": 1, "outer_planes_before_relaxing": "VN, VN at 2.0 Å", "bare_work_function_eV": 3.7}, "fit": "9 cells of VN(100) on 2 of LaNi₂(110), with [02-1] along [1-1-2], in 74.9 Å² and 168 atoms; the film is strained by +2.5% and −3.4% in the plane and +0.4% along its normal", "values": {"work_of_separation_J_per_m2": 2.52, "shortest_distance_across_A": 1.84, "contact_potential_eV": 0.93}, "standard_errors": {}, "definitions": {"work_of_separation_J_per_m2": "The energy to part the interface into two relaxed slabs, with the film still strained.", "shortest_distance_across_A": "The shortest distance between an atom of the substrate and one of the film.", "contact_potential_eV": "The film's work function less the substrate's, on the bare faces that join."}, "search": ["the learned potential PET-MAD, with D3's dispersion, relaxed 32 placings of 2 pairs of endings, and has a work of separation of 2.73 J/m² for this one", "LaNi₂ ends, before relaxing and in one cell of its face, in Ni₂, La₂Ni₂ at 1.3 Å, Ni₂ at 2.6 Å", "VN ends, before relaxing and in one cell of its face, in VN, VN at 2.0 Å"], "other_endings": ["in the same DFT with LaNi₂ ending in La₂Ni₂, Ni₂ at 1.3 Å, La₂Ni₂ at 2.6 Å, which ranks 0.45 J/m² behind: contact potential +1.01 eV and work of separation 2.07 J/m²"], "bonding": "shortest distance across 1.84 Å (N–Ni, the film's atom first); contacts within 1.17 times their covalent radii and 0.7 Å of both atoms' shortest: N–Ni 6.7 per nm² at 1.84–2.19 Å, V–Ni 4.0 per nm² at 2.41–2.58 Å, N–La 6.7 per nm² at 2.51–2.81 Å, V–La 5.3 per nm² at 3.09–3.20 Å", "structure": {"cell_A": [[5.145, 7.277, 0.0], [-5.145, 7.277, 0.0], [0.0, 0.0, 38.4]], "symbols": "La La Ni Ni Ni Ni La La Ni Ni Ni Ni La La Ni Ni Ni Ni La La Ni Ni Ni Ni La La Ni Ni Ni Ni La La Ni Ni Ni Ni La La Ni Ni Ni Ni La La Ni Ni Ni Ni La La Ni Ni Ni Ni La La Ni Ni Ni Ni V N V N V N V N V N V N V N V N V N V N V N V N V N V N V N V N V N V N V N V N V N V N V N V N V N V N V N V N V N V N V N V N V N V N V N V N V N V N V N V N V N V N V N V N V N V N V N V N V N V N V N V N V N V N", "substrate_atoms": 60, "positions_from_the_learned_potential_A": [[0.01, 5.8, 7.31], [-2.56, 10.59, 7.32], [-1.28, 8.18, 7.85], [-3.85, 8.19, 7.85], [2.58, 6.25, 8.76], [0.01, 2.84, 8.77], [-2.56, 9.14, 10.19], [0.01, 14.51, 10.19], [1.29, 4.55, 9.96], [-1.28, 11.83, 9.96], [0.01, 2.77, 11.38], [2.58, 6.32, 11.38], [0.0, 5.46, 12.67], [-2.57, 10.92, 12.67], [-1.29, 8.19, 12.67], [-3.86, 8.19, 12.67], [2.57, 6.34, 13.92], [-0.01, 2.73, 13.95], [-2.55, 9.18, 15.19], [-0.02, 14.49, 15.22], [1.28, 4.5, 15.29], [-1.28, 11.84, 15.27], [-0.03, 2.79, 16.54], [2.55, 6.24, 16.47], [-0.14, 5.43, 18.12], [-2.53, 10.79, 18.14], [-1.22, 8.26, 17.35], [-3.85, 8.21, 17.43], [2.31, 6.6, 18.83], [-0.03, 2.13, 19.0], [0.01, 13.07, 7.31], [2.58, 10.59, 7.32], [3.87, 8.18, 7.85], [1.29, 8.19, 7.85], [-2.56, 6.25, 8.76], [0.01, 10.12, 8.77], [2.59, 9.14, 10.19], [0.01, 7.23, 10.19], [1.29, 11.82, 9.96], [-1.28, 4.55, 9.96], [0.01, 10.05, 11.38], [-2.57, 6.32, 11.38], [-0.0, 12.73, 12.67], [2.57, 10.92, 12.67], [3.86, 8.19, 12.67], [1.29, 8.19, 12.67], [-2.57, 6.36, 13.93], [0.01, 10.03, 13.93], [2.55, 9.17, 15.23], [0.03, 7.16, 15.23], [1.29, 11.87, 15.27], [-1.3, 4.53, 15.28], [0.02, 10.16, 16.48], [-2.55, 6.3, 16.49], [0.11, 13.08, 18.2], [2.47, 10.77, 18.09], [3.76, 8.14, 17.55], [1.26, 8.18, 17.47], [-2.39, 7.04, 18.87], [0.0, 9.58, 18.89], [1.16, 2.97, 30.84], [1.45, 4.99, 31.09], [-0.84, 3.36, 29.04], [1.16, 2.96, 28.92], [1.16, 2.97, 26.89], [-0.84, 3.37, 26.89], [-0.66, 3.15, 24.97], [1.3, 2.77, 24.81], [1.28, 2.79, 22.63], [-0.71, 3.17, 22.84], [-0.78, 3.35, 20.88], [1.3, 2.81, 20.5], [-1.7, 11.86, 30.84], [3.73, 6.61, 31.09], [1.44, 4.98, 29.04], [-1.7, 11.86, 28.92], [-1.7, 11.86, 26.89], [1.44, 4.99, 26.89], [1.55, 4.74, 24.96], [-1.59, 11.73, 24.84], [-1.57, 11.77, 22.7], [1.54, 4.83, 22.84], [1.7, 4.81, 20.91], [-1.55, 11.66, 20.65], [0.59, 13.48, 30.84], [-4.27, 8.23, 31.09], [3.73, 6.6, 29.04], [0.59, 13.47, 28.92], [0.58, 13.48, 26.89], [3.73, 6.61, 26.89], [3.96, 6.45, 24.98], [0.74, 13.27, 24.83], [0.67, 13.25, 22.69], [3.86, 6.45, 22.89], [3.8, 6.45, 20.92], [0.65, 13.32, 20.68], [-2.27, 7.82, 30.84], [-1.98, 9.84, 31.09], [-4.27, 8.22, 29.04], [-2.27, 7.81, 28.92], [-2.27, 7.82, 26.89], [-4.27, 8.22, 26.89], [-4.18, 7.99, 24.95], [-2.16, 7.69, 24.82], [-2.12, 7.73, 22.74], [-4.16, 8.04, 22.8], [-4.09, 8.05, 20.84], [-2.15, 7.59, 20.64], [0.01, 9.44, 30.84], [0.3, 11.46, 31.09], [-1.99, 9.83, 29.04], [0.02, 9.43, 28.92], [0.01, 9.43, 26.89], [-1.99, 9.84, 26.89], [-1.78, 9.71, 24.95], [0.16, 9.21, 24.82], [0.05, 9.2, 22.74], [-1.89, 9.74, 22.86], [-1.88, 9.55, 20.91], [0.14, 9.25, 20.7], [2.3, 11.05, 30.84], [-2.55, 5.8, 31.09], [0.3, 11.45, 29.04], [2.3, 11.05, 28.92], [2.3, 11.05, 26.89], [0.3, 11.46, 26.89], [0.4, 11.19, 24.97], [2.43, 10.91, 24.83], [2.47, 10.95, 22.7], [0.43, 11.24, 22.85], [0.44, 11.3, 20.91], [2.41, 10.83, 20.65], [-0.56, 5.39, 30.84], [-0.27, 7.42, 31.09], [-2.56, 5.79, 29.04], [-0.56, 5.39, 28.92], [-0.56, 5.39, 26.89], [-2.56, 5.8, 26.89], [-2.36, 5.64, 24.95], [-0.42, 5.18, 24.82], [-0.52, 5.18, 22.69], [-2.46, 5.68, 22.84], [-2.51, 5.54, 20.86], [-0.41, 5.25, 20.67], [1.73, 7.01, 30.84], [2.02, 9.03, 31.09], [-0.27, 7.41, 29.04], [1.73, 7.0, 28.92], [1.73, 7.01, 26.89], [-0.27, 7.41, 26.89], [-0.17, 7.14, 24.97], [1.85, 6.85, 24.83], [1.89, 6.89, 22.74], [-0.14, 7.2, 22.84], [-0.18, 7.29, 20.88], [1.83, 6.82, 20.62], [4.02, 8.63, 30.84], [-0.84, 3.37, 31.09], [2.01, 9.02, 29.04], [4.02, 8.62, 28.92], [4.02, 8.63, 26.89], [2.01, 9.03, 26.89], [2.18, 8.87, 24.95], [4.13, 8.47, 24.81], [4.09, 8.43, 22.68], [2.11, 8.91, 22.82], [2.22, 8.75, 20.86], [4.17, 8.48, 20.61]], "relaxed_positions_A": [[0.01, 5.8, 7.31], [-2.56, 10.59, 7.32], [-1.28, 8.18, 7.85], [-3.85, 8.19, 7.85], [2.58, 6.25, 8.76], [0.01, 2.84, 8.77], [-2.56, 9.14, 10.19], [0.01, 14.51, 10.19], [1.29, 4.55, 9.96], [-1.28, 11.83, 9.96], [0.01, 2.77, 11.38], [2.58, 6.32, 11.38], [0.0, 5.46, 12.67], [-2.57, 10.92, 12.67], [-1.29, 8.19, 12.67], [-3.86, 8.19, 12.67], [2.57, 6.35, 13.94], [-0.01, 2.72, 13.96], [-2.55, 9.23, 15.24], [0.01, 14.45, 15.27], [1.28, 4.52, 15.3], [-1.27, 11.84, 15.29], [-0.03, 2.8, 16.55], [2.57, 6.25, 16.5], [-0.1, 5.46, 18.19], [-2.49, 10.83, 18.28], [-1.24, 8.25, 17.41], [-3.84, 8.23, 17.46], [2.38, 6.67, 18.88], [-0.01, 2.15, 19.02], [0.01, 13.07, 7.31], [2.58, 10.59, 7.32], [3.87, 8.18, 7.85], [1.29, 8.19, 7.85], [-2.56, 6.25, 8.76], [0.01, 10.12, 8.77], [2.59, 9.14, 10.19], [0.01, 7.23, 10.19], [1.29, 11.82, 9.96], [-1.28, 4.55, 9.96], [0.01, 10.05, 11.38], [-2.57, 6.32, 11.38], [0.0, 12.73, 12.67], [2.57, 10.92, 12.67], [3.86, 8.19, 12.67], [1.29, 8.19, 12.67], [-2.57, 6.37, 13.95], [0.01, 10.02, 13.95], [2.57, 9.15, 15.23], [0.0, 7.15, 15.24], [1.3, 11.84, 15.28], [-1.3, 4.53, 15.29], [0.02, 10.15, 16.52], [-2.55, 6.3, 16.51], [0.14, 13.09, 18.36], [2.46, 10.74, 18.12], [3.79, 8.16, 17.57], [1.26, 8.18, 17.48], [-2.42, 7.03, 18.93], [-0.02, 9.51, 18.98], [1.32, 2.81, 30.95], [1.61, 4.83, 31.19], [-0.68, 3.2, 29.15], [1.32, 2.8, 29.03], [1.32, 2.81, 26.99], [-0.68, 3.21, 26.99], [-0.75, 3.37, 25.05], [1.33, 2.83, 24.91], [1.28, 2.84, 22.75], [-0.69, 3.26, 22.9], [-0.8, 3.36, 20.95], [1.31, 2.89, 20.59], [-1.54, 11.7, 30.95], [3.9, 6.45, 31.19], [1.61, 4.82, 29.15], [-1.54, 11.69, 29.03], [-1.54, 11.7, 26.99], [1.61, 4.83, 26.99], [1.75, 4.74, 25.03], [-1.5, 11.78, 24.91], [-1.4, 11.84, 22.78], [1.66, 4.84, 22.9], [1.72, 4.94, 20.97], [-1.5, 11.69, 20.76], [0.75, 13.32, 30.95], [-4.11, 8.06, 31.19], [3.89, 6.44, 29.15], [0.75, 13.31, 29.03], [0.75, 13.32, 26.99], [3.89, 6.44, 26.99], [3.91, 6.6, 25.04], [0.76, 13.32, 24.94], [0.62, 13.24, 22.8], [3.86, 6.57, 22.95], [3.79, 6.55, 21.02], [0.69, 13.33, 20.8], [-2.11, 7.66, 30.95], [-1.82, 9.68, 31.19], [-4.11, 8.05, 29.15], [-2.11, 7.65, 29.03], [-2.11, 7.66, 26.99], [-4.11, 8.06, 26.99], [-4.21, 8.08, 25.03], [-2.16, 7.71, 24.92], [-2.06, 7.7, 22.85], [-4.08, 8.05, 22.87], [-3.97, 8.14, 20.92], [-2.11, 7.55, 20.69], [0.18, 9.28, 30.95], [0.47, 11.3, 31.19], [-1.82, 9.67, 29.15], [0.18, 9.27, 29.03], [0.18, 9.27, 26.99], [-1.82, 9.68, 26.99], [-1.73, 9.75, 25.0], [0.23, 9.17, 24.94], [0.12, 9.22, 22.92], [-1.84, 9.77, 22.93], [-1.9, 9.53, 21.02], [0.16, 9.26, 20.79], [2.47, 10.89, 30.95], [-2.39, 5.64, 31.19], [0.46, 11.29, 29.15], [2.47, 10.89, 29.03], [2.46, 10.89, 26.99], [0.46, 11.3, 26.99], [0.35, 11.2, 25.03], [2.42, 10.89, 24.93], [2.47, 10.9, 22.79], [0.5, 11.23, 22.91], [0.55, 11.28, 20.97], [2.43, 10.8, 20.65], [-0.39, 5.23, 30.95], [-0.1, 7.26, 31.19], [-2.4, 5.63, 29.15], [-0.39, 5.23, 29.03], [-0.4, 5.23, 26.99], [-2.4, 5.64, 26.99], [-2.34, 5.66, 25.02], [-0.33, 5.21, 24.9], [-0.37, 5.22, 22.74], [-2.41, 5.66, 22.9], [-2.4, 5.5, 20.97], [-0.35, 5.26, 20.68], [1.89, 6.85, 30.95], [2.18, 8.87, 31.19], [-0.11, 7.25, 29.15], [1.89, 6.84, 29.03], [1.89, 6.85, 26.99], [-0.11, 7.25, 26.99], [-0.26, 7.12, 25.05], [1.87, 6.83, 24.92], [1.84, 6.86, 22.82], [-0.11, 7.22, 22.92], [-0.19, 7.32, 20.97], [1.83, 6.9, 20.65], [4.18, 8.47, 30.95], [-0.68, 3.21, 31.19], [2.18, 8.86, 29.15], [4.18, 8.46, 29.03], [4.18, 8.47, 26.99], [2.18, 8.87, 26.99], [2.28, 8.75, 25.03], [4.2, 8.57, 24.89], [4.27, 8.56, 22.75], [2.19, 8.87, 22.88], [2.29, 8.77, 20.96], [4.25, 8.54, 20.64]], "largest_force_eV_per_A": 0.067}, "run_times": ["structure search with the learned potential PET-MAD and D3 (168 atoms): 480 s on 16 vCPUs (AMD EPYC).", "r²SCAN+rVV10 relaxation of a slab in our DFT code, 6 runs (60 to 168 atoms): 95 to 1,497 s each on 16 vCPUs (AMD EPYC, Intel Xeon).", "r²SCAN+rVV10 single point of a slab in our DFT code, 4 runs (60 to 168 atoms): 122 to 450 s each on 16 vCPUs (AMD EPYC, Intel Xeon).", "r²SCAN+rVV10 relaxation of a slab in our DFT code (60 atoms): 639 s on 16 vCPUs (AMD EPYC).", "r²SCAN+rVV10 single point of a slab in our DFT code (60 atoms): 456 s on 16 vCPUs (Intel Xeon)."]}